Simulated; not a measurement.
{"formula": "Cs2TeBr6", "space_group": "Fm-3m", "property": "the band gap as a Kohn–Sham gap plus an explicit derivative discontinuity", "method": {"name": "the GLLB-SC potential, starting from the crystal as relaxed in r²SCAN+rVV10", "program": "GPAW 26.7.0", "run_in": "GLLB-SC", "in_general": "Kuisma and colleagues' potential (2010) models exact exchange, and jumps when an electron is added. It runs self-consistently on the ground state's structure, in any antiferromagnetic order, without spin–orbit coupling. Against measured gaps (Tran and Blaha's list, 2017), at measured cells, ours err by 0.35 eV without bias for 29 common s–p semiconductors. They average 0.8 eV too high for 19 wide-gap insulators, and 0.9 too low for four copper(I) compounds. GPAW gives the levels and the discontinuity, and our own scripts find the band edges. Any check in JDFTx uses pseudopotentials from an atomic solver of our own, since it can't read GPAW's files."}, "structure": {"cell": {"a": 10.866}, "sites": [["Cs", "8c", 0.25, 0.25, 0.25], ["Te", "4a", 0, 0, 0], ["Br", "24e", 0.2499, 0, 0]], "relaxed_in": "r²SCAN+rVV10", "starting_structure": "a measured one from the Crystallography Open Database"}, "values": {"band_gap_in_GLLB-SC_in_eV": 3.13, "excess_of_the_least_direct_gap_over_the_band_gap_in_GLLB-SC_in_eV": 0.26}, "notes_on_the_results": {"notes": ["Band gap in GLLB-SC, by GPAW, on the structure that r²SCAN+rVV10 gave: 3.13 eV, indirect, from W to L. The least direct gap is 3.39 eV, at L.", "The Kohn–Sham levels lie 2.23 eV apart, and the derivative discontinuity raises the empty ones by 0.90 eV.", "Band gap in r²SCAN+rVV10 itself, by our DFT code in the ground state: 2.10 eV, indirect, from W to L."]}, "run_times": {"this_calculation": ["GPAW, GLLB-SC ground state and band-edge search (9 atoms, 3×3×3 k-mesh): 5.3 min on 16 vCPUs (Intel Xeon)."]}}